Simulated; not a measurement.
{"formula": "Sc6Ni16Ga7", "space_group": "Fm-3m", "property": "optical response and colour of a metal", "method": {"name": "r²SCAN", "program": "dft", "known_error": "In our tests on 21 metals, its reflectance near 633 nm missed the measured one by 4 percentage points in the median, but by 19 to 28 in copper, TiN and AuAl₂, and in an earlier test by 38 in VN."}, "notes": ["The spectrum is that of independent particles, without local fields or spin–orbit coupling. The free electrons' damping isn't calculated, but taken as 0.1 eV. The transitions between bands are smeared by 0.1 eV, and their lifetimes, which would smooth peaks and dips, are left out.", "A reflectance is a flat surface's at normal incidence, and the colour is that of its mirror reflection in daylight. They and ε are means over polarisations. The film is free-standing and has that mean ε, and the sunlight is AM1.5G. The sphere is far smaller than the wavelength, and a value for a range is a mean over photon energy. The dip is the lowest clear local minimum from 390 to 750 nm, and its place is only rough.", "The lowest plasmon is taken as the first energy at which ε₁ rises through zero with an ε₂ under 2, or under 5 if that zero is sharp. The strongest peak of energy loss can lie far higher. Over 8 eV ε₁ often grazes zero, so the plasmon can be many eV wide, and another zero could have counted. Its energy hasn't been tested against measurement."], "structure": {"cell": {"a": 11.603}, "sites": [["Sc", "24e", 0.2837, 0, 0], ["Ni", "32f", 0.1216, 0.1216, 0.1216], ["Ni", "32f", 0.3294, 0.3294, 0.3294], ["Ga", "4a", 0, 0, 0], ["Ga", "24d", 0, 0.25, 0.25]], "relaxed_in": "r²SCAN", "starting_structure": "a guess, made by putting other elements into another crystal's structure, and relaxing or resizing it with learned potentials"}, "values": {"unscreened_plasma_energy_of_free_electrons_eV": 3.09, "lowest_plasmon_eV": 14.44, "interband_onset_eV": null, "reflectance_percent": {"450 nm": 49, "550 nm": 56, "633 nm": 61, "650 nm": 61}, "permittivity_at_633_nm": {"ε1": -7.0, "ε2": 17}, "dip_in_reflectance": {"wavelength_nm": 430, "reflectance_percent": 47}, "interband_ε2": {"0.5 eV": 105, "0.75 eV": 47, "1 eV": 25, "1.25 eV": 26, "1.5 eV": 26, "2 eV": 16, "3 eV": 13, "5 eV": 6.4}, "plasmonic_quality_−ε1/ε2_at_633_nm": 0.41, "colour_CIELAB": {"L*": 80, "a*": 1, "b*": 7, "C*": 7}, "sunlight_absorbed_by_an_opaque_piece_percent": 37, "daylight_through_a_10_nm_film_percent": 29, "absorption_of_a_small_sphere_in_water_um2_per_um3": {"400 to 700 nm": 19, "700 to 1350 nm": 5.3}, "mean_interband_ε2_from_800_to_2500_nm": 38}, "ground_state": {"method": "r²SCAN", "program": "dft", "energy_above_hull_meV_per_atom": 0, "magnetic_order": "none"}, "notes_on_the_results": {"notes": ["The mean ε₁ first rises through zero at 7.09 eV, but with an ε₂ of 3.7 that is too damped to count as a plasmon. With such a loss a zero counts only if its width is under a fifth of its energy, and this one's width is 3.37 eV. The lowest zero that is sharp, or has little loss, is the plasmon at 14.44 eV.", "The mean ε₂ of the transitions between bands is already over 1 at 0.3 eV, the lowest energy that is looked at, so no onset is given. A clear window, in which it stays under 1 just above the plasmon, is looked for only where the plasmon lies under 5 eV.", "The absorption of a small sphere of it in water has no strong, clear peak between 0.5 and 5 eV, but rises to 78 μm² per μm³ by 5 eV. The sphere's plasmon needs ε₁ near −3.5 and a small ε₂."]}, "run_times": {"this_property": ["r²SCAN single point with independent-particle optics (29 atoms, 6×6×6 k-mesh, 456 bands, k·p interpolation between the k-points): 4.1 min on 4 vCPUs (AMD EPYC)."]}}